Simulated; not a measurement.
{"material": "amorphous Si oxynitride with 27% N", "nominal_atomic_percent": {"N": 17.22, "O": 46.57, "Si": 36.2}, "how_its_cells_were_made": "The learned potential PET-MAD-S 1.6 cooled 6 melts of about 101 atoms (starting temperature 3800 to 4400 K) at 85 to 96 K/ps, with its pressure corrected to DFT's, to 45% of their starting temperature, and then to 300 K in a few ps. VASP, in r²SCAN+rVV10 without spin, then relaxed each glass's atoms and volume at 0 K. Springs kept the hot anions from pairing. So fast a quench leaves more disorder than a real glass has, and the composition may really crystallise or unmix.", "cell": "Number 4 of 6. One cell's values scatter about the glass's.", "atoms_in_the_cell": {"N": 18, "O": 49, "Si": 38}, "structure": {"method": "A learned potential's quench, last relaxed in r²SCAN+rVV10 by our DFT code.", "cubic_cell_side_angstrom": 11.343, "positions_angstrom": {"N": [[7.24, 11.14, 5.13], [10.98, 11.32, 10.94], [10.36, 4.56, 5.37], [3.72, 3.17, 10.95], [6.63, 9.64, 7.69], [3.43, 5.26, 3.75], [7.39, 7.51, 0.38], [3.47, 6.89, 6.18], [6.39, 2.77, 0.67], [8.32, 2.61, 5.26], [2.12, 8.95, 5.9], [7.25, 3.07, 9.38], [4.88, 9.61, 5.35], [8.26, 8.4, 9.56], [3.78, 8.17, 3.67], [2.3, 0.82, 9.9], [6.34, 0.83, 9.62], [5.62, 5.39, 11.21]], "O": [[2.5, 3.36, 8.54], [9.83, 0.8, 1.91], [2.21, 6.79, 1.95], [4.52, 5.13, 8.68], [9.21, 0.52, 6.84], [8.6, 4.38, 7.43], [11.09, 6.32, 1.5], [3.35, 10.85, 3.2], [3.83, 4.23, 6.31], [5.59, 5.81, 4.94], [5.86, 10.25, 2.93], [1.95, 7.64, 8.4], [9.99, 6.79, 10.66], [6.29, 3.68, 3.36], [4.44, 10.75, 8.64], [0.47, 6.39, 3.96], [5.0, 1.07, 4.33], [7.98, 5.59, 9.7], [0.18, 10.88, 6.15], [8.56, 10.15, 0.45], [2.71, 9.5, 10.11], [10.68, 3.17, 0.91], [3.6, 7.0, 10.34], [6.78, 1.38, 7.06], [11.26, 0.99, 8.43], [11.21, 2.12, 6.14], [0.67, 6.52, 6.51], [1.48, 3.75, 4.91], [7.91, 5.47, 5.03], [4.85, 2.61, 8.05], [2.06, 10.67, 7.82], [6.19, 9.75, 10.48], [8.62, 3.2, 2.29], [7.74, 7.04, 7.29], [0.58, 5.04, 10.74], [1.39, 4.37, 2.39], [10.92, 2.56, 3.51], [9.73, 7.19, 5.45], [5.83, 7.31, 9.03], [2.55, 0.44, 5.42], [8.58, 1.33, 11.16], [1.1, 7.63, 10.88], [4.83, 6.98, 1.72], [0.84, 2.57, 10.31], [2.95, 2.31, 3.4], [9.85, 3.74, 9.74], [6.99, 5.94, 2.52], [7.06, 1.19, 2.71], [7.31, 8.4, 5.23]], "Si": [[8.15, 7.12, 5.74], [11.07, 3.68, 10.8], [4.48, 9.72, 3.58], [7.97, 1.15, 5.99], [6.32, 0.26, 3.78], [5.96, 10.6, 9.09], [5.15, 3.76, 0.02], [6.51, 9.75, 5.92], [2.56, 2.52, 9.96], [7.19, 1.9, 10.68], [3.4, 0.89, 4.1], [0.94, 5.94, 2.49], [11.3, 3.19, 4.96], [3.66, 8.4, 5.38], [0.53, 0.83, 9.92], [8.8, 4.04, 5.84], [6.65, 5.17, 3.9], [2.36, 7.95, 9.93], [7.1, 8.11, 8.35], [10.98, 6.15, 5.32], [9.57, 0.14, 0.4], [2.39, 3.85, 3.57], [3.6, 6.76, 2.75], [6.29, 2.03, 8.4], [6.25, 6.48, 1.13], [1.93, 7.48, 6.81], [10.79, 0.78, 6.91], [7.08, 2.73, 2.27], [8.44, 6.94, 10.43], [2.92, 10.79, 9.15], [0.07, 6.49, 11.27], [4.03, 5.52, 5.36], [8.46, 4.2, 9.03], [1.76, 10.59, 6.25], [3.89, 3.87, 7.89], [10.02, 2.38, 2.18], [4.91, 6.23, 9.8], [7.59, 9.12, 11.01]]}}, "density": {"method": "The volume that VASP's r²SCAN+rVV10 gave after the learned potential's quench.", "known_error": "It was 4% from the measured density (root mean square) in 45 oxide glasses and dense films.", "g_per_cm3": 2.39}, "thermal_conductivity": {"method": "Calculated by the harmonic theory of Allen and Feldman, in r²SCAN+rVV10 without spin, by our plane-wave PAW DFT code. That relaxed the cell's atoms again at its volume, to 0.003 eV/Å, and found its force constants by perturbation theory, at 500 eV and Γ. They were interpolated to 4×4×4 wavevectors, with the long-ranged forces of the Born charges. A mode's diffusivity sums its couplings to the others by the heat flux, and we gave that sum's delta function a Gaussian's standard deviation of 1.5 meV, which is four spacings of the lower half of the modes. The modes have Bose–Einstein statistics, and the structure is frozen at every temperature. Anharmonicity, the long free paths of sound waves, any electrons' heat and a film's interfaces are left out.", "known_error": "It usually reads low, and it failed its check on films. For about 55 bulk oxide glasses at room temperature, it gave a median 0.8 of the measured value, and 0.65 to 1.1 for eight in ten. About a quarter of those were measured as diffusivities, which we multiplied by our own heat capacities. For 19 oxide and nitride films the median was 0.8 too, but that range was 0.5 to 1.6, and it predicted the changes between one laboratory's films no better than assuming none. In–Zn and In–Ga–Zn oxides read 0.45 to 0.75, and no oxide of Hf or Zr could be checked. Other temperatures are nearly unchecked, and the cold values can be much lower still, as Si₃N₄'s was at 100 K.", "at_300_k_w_per_m_k": 1.03, "along_x_y_and_z_at_300_k_w_per_m_k": [1.09, 1.06, 0.928], "by_temperature_w_per_m_k": {"100 K": 0.459, "150 K": 0.673, "200 K": 0.827, "250 K": 0.94, "300 K": 1.03, "400 K": 1.14, "500 K": 1.22, "600 K": 1.26}}, "dielectric_response": {"method": "Perturbation theory in r²SCAN+rVV10 by our DFT code, on a shifted 2×2×2 mesh, with the ions' part from the harmonic modes at Γ. One soft mode can dominate that part in a cell.", "known_error": "These weren't themselves checked against measurements. In 356 oxide cells both constants were a median 2% above those of a method in VASP, whose static constant erred by about 25% against measured oxides. That one was 1.6 to 1.8 times too high for five of nine films with much La or Zr, and only 0.4 to 0.6 of the four highest measured constants, those of Nb₂O₅, SrTa₂O₆, LaLuO₃ and a bismuth borate.", "electronic_dielectric_constant": 2.55, "static_dielectric_constant": 4.77, "mean_born_charges_e": {"N": -2.04, "O": -1.74, "Si": 3.21}}, "run_times": ["r²SCAN+rVV10 relaxation, perturbation theory with a field and Allen–Feldman sums in our DFT code (105 atoms): 472 s on 16 vCPUs (AMD EPYC)."]}